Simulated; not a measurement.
{"formula": "CaC2O2N2", "space_group": "R3c", "property": "second-order optical susceptibility", "method": {"name": "r²SCAN perturbation theory to third order, for the electrons at low frequency with the ions held", "program": "The DFT code, with our own scripts for the figures over directions", "known_error": "In our tests on 17 crystals with gaps over 1.5 eV in r²SCAN, a main entry was typically 15% from the one measured with infrared light and at worst 3 times it, in NaNO₂, and small entries were far rougher."}, "notes": ["The response has local fields but no excitons, and keeps r²SCAN's own gap, which is about 4.3 eV on its k-mesh, though a mesh can miss the band edges.", "d is half of χ⁽²⁾, in Voigt's notation with x along a and z along c. Symmetry, and Kleinman's at low frequency, gives the entries that aren't listed, and all change sign in the inverted crystal.", "A powder's d is Kurtz and Perry's root mean square over orientations, which ignores phase matching. The largest d is a size, without its sign.", "Miller's ratio is the powder's d over the cube of the mean linear susceptibility.", "The remaining notes are on the crystal's structure and ground state.", "The gap in r²SCAN is typically 20 to 30% too narrow, by our tests."], "values": {"powder_d_pm_per_V": 2.43, "largest_d_with_pump_and_harmonic_polarised_alike_pm_per_V": 3.52, "light_polarised_for_that_d": "at θ = 86° from z and φ = 30° from x", "d_pm_per_V": {"d22": -3.49, "d31": 0.26, "d33": 0.23}, "refractive_indices_for_light_polarised": {"across c": 1.869, "along c": 1.563}, "miller_ratio_pm_per_V": 0.247}, "structure": {"cell": {"a": 11.503, "c": 12.074}, "sites": [["Ca", "18b", 0.0063, 0.3585, 0], ["C", "18b", 0.122, 0.0158, 0.1428], ["C", "18b", 0.1307, 0.0441, 0.883], ["O", "18b", 0.1261, 0.4242, 0.8152], ["O", "18b", 0.1663, 0.4086, 0.5448], ["N", "18b", 0.0165, 0.1263, 0.6417], ["N", "18b", 0.0461, 0.1353, 0.3842]], "relaxed_in": "r²SCAN", "starting_structure": "a calculated one from the Materials Project"}, "ground_state": {"method": "r²SCAN", "program": "dft", "energy_above_hull_meV_per_atom": 6, "magnetic_order": "none"}, "run_times": {"this_property": ["r²SCAN DFPT Raman tensors and χ⁽²⁾ with their ground state (42 atoms, 2×2×2 k-mesh, 3×3×3 k-mesh for the density and further k-points of its own for the field's response): 97 s on 16 vCPUs (AMD EPYC)."]}}